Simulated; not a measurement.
{"material": "AgBi6S9", "space_group": "C2/m (12)", "method": "Plane-wave PAW DFT in our DFT code, on a perfect, fully ordered crystal, which may really be disordered, or stable only at another pressure or temperature. The main method, r²SCAN, relaxed it at 0 K within its space group, and searched its primitive cell for a lower electronic or magnetic state. Its Fermi surface is in r²SCAN, PBEsol, LAK (the meta-GGA of Lebeda, Aschebrock and Kümmel), HSE06 and r²SCAN with spin–orbit coupling, all from that structure and any moments, with no further search. Spin–orbit coupling is left out unless it's named. The interpolated bands were cut into sheets at a row of energies, for a thermal mean at 295 K, and Chambers's formula was summed over the electrons' semiclassical orbits on them, without magnetic breakdown. Except in any section on phonons, the scattering isn't calculated. Every state is assumed to have either the same mean free path λ or the same relaxation time, whose size then cancels from the weak-field Hall coefficient. The Hall tensors for assumed scattering in r²SCAN, PBEsol, LAK, HSE06 and r²SCAN with spin–orbit coupling, at 295 and 0 K, and any bands' parts of them, come instead from further runs, in which our own code summed the weak-field limit of Chambers's formula over the sheets' triangles, with no orbits. Those sheets were cut at the usual accuracy.", "definitions": "The Hall tensor R is that of E = (R B) × J, and is negative for electrons. Its mean is a third of its trace. The Hall density is 1/|eR|, from that mean, and counts the carriers only for a single round pocket. ρλ is the resistivity times an equal path, and its mean is that of the mean conductivity. The Hall mobility is the size of the mean R over the mean resistivity, so in an anisotropic metal it mixes directions. It's left out where the anisotropy is extreme, or puts it above the mobility for every choice of axes. The ballistic conductance is per area of the named plane. x lies along a, y in the plane of a and b, and z at right angles to both.", "tests": "Our tests, as shares of a Hall tensor's largest component (or of 0.5e-10 m³/C, if that is more), for assumed scattering: in the main method, finer meshes and sheets moved about 4,000 metals' tensors at 0 K by a median 0.3%, about one in 100 by over 10%, and the worst by 56%. Our own sum over the triangles stands in for the orbits where the usual sheets failed, where ρλ differs over tenfold between directions, or where the tensors at 0 and 295 K lie very far apart. In PBEsol, VASP with BoltzTraP2 repeated 131 cells of up to 8 atoms within a median 2.5% for equal paths and 5% for equal times, though a tenth were over about 20% off, and the worst 73%. The finer settings moved the mean transverse magnetoresistance at 100 T nm by a median 0.3% of itself and up to 20%, where it's over 0.001%. HSE06's k-mesh is twice as coarse as the others', and neither it nor the phonons' meshes were tested.", "lab_check": "Our Hall coefficients missed their lab check, which was fixed beforehand for equal paths. In 15 nonmagnetic compounds at room temperature, two of them silicides and none an aluminide, the main method's differed from the measured ones by a median 59%, with one sign wrong, and 5 of 14 elements' signs were wrong too. For equal times the compounds' differed by 57%, with no sign wrong. With the phonons' own scattering they differed by 39%, with no sign wrong, in the 14 that gave a value. Most of the measurements are of films or were read off figures, and three doubtful ones were left out. Other studies of three of our worst misses, which we looked for only afterwards, differ from those used by up to tenfold and lie nearer to ours, so these figures may overstate our errors up to twofold.", "doubts": ["Dispersion may matter to its structure, and was left out, so any weakly bound layers or chains may lie too far apart.", "Some of these results are doubtful; see the notes after them."], "with_the_phonons'_scattering": "Its phonons weren't calculated, so its stability is unchecked too.", "Hall_coefficient_at_295_K_for_assumed_scattering_1e-10_m3_C": {"r²SCAN": {"equal_mean_free_paths": {"xx": -112.0, "xz": 55.4, "yy": -87.9, "zx": -0.129, "zz": -19.1, "mean": -73.2}, "equal_relaxation_times": {"xx": -46.6, "xz": 46.0, "yy": -55.6, "zx": 0.301, "zz": 1.81, "mean": -33.5}}, "PBEsol": {"equal_mean_free_paths": {"xx": -75.8, "xz": 26.1, "yy": -235.0, "zx": 0.537, "zz": -15.5, "mean": -109.0}, "equal_relaxation_times": {"xx": -32.7, "xz": 29.2, "yy": -89.5, "zx": 0.662, "zz": 3.63, "mean": -39.5}}, "LAK": {"equal_mean_free_paths": {"xx": -134.0, "xz": 80.9, "yy": -2.31, "zx": -0.105, "zz": -19.7, "mean": -51.9}, "equal_relaxation_times": {"xx": -51.1, "xz": 53.7, "yy": -42.8, "zx": 0.221, "zz": 1.24, "mean": -30.9}}, "HSE06": {"equal_mean_free_paths": {"xx": -122.0, "xz": 57.1, "yy": -63.8, "zx": -0.366, "zz": -20.3, "mean": -68.6}, "equal_relaxation_times": {"xx": -46.7, "xz": 54.3, "yy": -55.9, "zx": 0.31, "zz": 3.98, "mean": -32.9}}, "r²SCAN with spin–orbit coupling": {"equal_mean_free_paths": {"xx": -24.9, "xz": 0.947, "yy": -155.0, "zx": 0.014, "zz": -13.5, "mean": -64.5}, "equal_relaxation_times": {"xx": 9.1, "xz": 5.63, "yy": -71.7, "zx": 0.421, "zz": 7.11, "mean": -18.5}}}, "its_mean_for_equal_paths": {"sign": "All 5 methods with a value have it negative, though they share that assumption.", "range_across_methods_1e-10_m3_C": 57.1, "as_percent_of_their_mean_size": 78.0}, "from_that_mean": {"r²SCAN": {"sign": "as of electrons", "Hall_density_1e22_per_cm3": 0.0853, "Hall_density_per_atom": 0.0219}, "PBEsol": {"sign": "as of electrons", "Hall_density_1e22_per_cm3": 0.0574, "Hall_density_per_atom": 0.0147}, "LAK": {"sign": "as of electrons", "Hall_density_1e22_per_cm3": 0.12, "Hall_density_per_atom": 0.0309}, "HSE06": {"sign": "as of electrons", "Hall_density_1e22_per_cm3": 0.091, "Hall_density_per_atom": 0.0234}, "r²SCAN with spin–orbit coupling": {"sign": "as of electrons", "Hall_density_1e22_per_cm3": 0.0967, "Hall_density_per_atom": 0.0248}}, "by_band_in_r²SCAN_for_equal_paths": {"about": "The bands near the Fermi level, upwards in energy, but for those with next to no part. Two that a screw axis sticks together on a face of the zone count as one.", "bands": [{"percent_of_the_conductivity": 44.2, "part_of_the_mean_Hall_coefficient_1e-10_m3_C": -21.0}, {"percent_of_the_conductivity": 47.2, "part_of_the_mean_Hall_coefficient_1e-10_m3_C": -43.3}, {"percent_of_the_conductivity": 8.6, "part_of_the_mean_Hall_coefficient_1e-10_m3_C": -8.86}]}, "magnetoresistance": {"about": "The rise of the resistivity in a field, in % and to no finer than 0.001, for equal paths. It depends only on the field times the path. A mean is over fields and currents along x, y and z. These values have no lab check.", "transverse_mean": {"r²SCAN": {"100 T nm": 3.7, "1000 T nm": 110.0}, "PBEsol": {"100 T nm": 4.2, "1000 T nm": 110.0}, "LAK": {"100 T nm": 3.6, "1000 T nm": 100.0}, "HSE06": {"100 T nm": 3.5, "1000 T nm": 100.0}, "r²SCAN with spin–orbit coupling": {"100 T nm": 2.1, "1000 T nm": 76.0}}, "longitudinal_mean": {"r²SCAN": {"100 T nm": 3.6, "1000 T nm": 41.0}, "PBEsol": {"100 T nm": 2.3, "1000 T nm": 25.0}, "LAK": {"100 T nm": 4.2, "1000 T nm": 48.0}, "HSE06": {"100 T nm": 3.8, "1000 T nm": 45.0}, "r²SCAN with spin–orbit coupling": {"100 T nm": 1.1, "1000 T nm": 29.0}}, "in_r²SCAN_at_100_T_nm": {"field along x": {"current along x": 0.65, "current along y": 0.49, "current along z": 7.8}, "field along y": {"current along x": 0.4, "current along y": 0.17, "current along z": 4.2}, "field along z": {"current along x": 6.2, "current along y": 3.3, "current along z": 9.9}}}, "Fermi_surface": {"r²SCAN": {"rho_lambda_1e-16_ohm_m2": {"xx": 112.0, "xz": -70.3, "yy": 28.2, "zx": -70.3, "zz": 2740.0, "mean": 66.8}, "mean_speed_1e5_m_s": 7.18, "ballistic_conductance_1e15_S_m2": {"(001)": 0.0129, "(100)": 0.0782, "(010)": 0.193, "(110)": 0.186, "(101)": 0.0578, "(011)": 0.186, "(111)": 0.177}}, "PBEsol": {"rho_lambda_1e-16_ohm_m2": {"xx": 95.3, "xz": -33.3, "yy": 28.8, "zx": -33.3, "zz": 896.0, "mean": 64.5}, "mean_speed_1e5_m_s": 6.76, "ballistic_conductance_1e15_S_m2": {"(001)": 0.0204, "(100)": 0.0871, "(010)": 0.192, "(110)": 0.186, "(101)": 0.0663, "(011)": 0.185, "(111)": 0.178}}, "LAK": {"rho_lambda_1e-16_ohm_m2": {"xx": 120.0, "xz": -88.6, "yy": 27.8, "zx": -88.6, "zz": 4000.0, "mean": 67.0}, "mean_speed_1e5_m_s": 7.02, "ballistic_conductance_1e15_S_m2": {"(001)": 0.0109, "(100)": 0.0755, "(010)": 0.196, "(110)": 0.187, "(101)": 0.0554, "(011)": 0.188, "(111)": 0.179}}, "HSE06": {"rho_lambda_1e-16_ohm_m2": {"xx": 113.0, "xz": -77.2, "yy": 29.5, "zx": -77.2, "zz": 3860.0, "mean": 69.4}, "mean_speed_1e5_m_s": 7.8, "ballistic_conductance_1e15_S_m2": {"(001)": 0.0108, "(100)": 0.0753, "(010)": 0.185, "(110)": 0.178, "(101)": 0.0552, "(011)": 0.178, "(111)": 0.17}}, "r²SCAN with spin–orbit coupling": {"rho_lambda_1e-16_ohm_m2": {"xx": 111.0, "xz": -7.44, "yy": 39.1, "zx": -7.44, "zz": 1290.0, "mean": 84.9}, "mean_speed_1e5_m_s": 5.16, "ballistic_conductance_1e15_S_m2": {"(001)": 0.0189, "(100)": 0.0642, "(010)": 0.14, "(110)": 0.137, "(101)": 0.0485, "(011)": 0.135, "(111)": 0.131}}}, "at_0_K": {"Hall_coefficient_1e-10_m3_C": {"r²SCAN": {"equal_mean_free_paths": {"xx": -139.0, "xz": 60.0, "yy": 22.3, "zx": -0.781, "zz": -16.2, "mean": -44.4}, "equal_relaxation_times": {"xx": -49.5, "xz": 58.5, "yy": -46.1, "zx": 0.531, "zz": 1.09, "mean": -31.5}}, "PBEsol": {"equal_mean_free_paths": {"xx": -85.7, "xz": 14.4, "yy": -115.0, "zx": -1.44, "zz": -13.8, "mean": -71.4}, "equal_relaxation_times": {"xx": -39.7, "xz": 44.8, "yy": -61.0, "zx": 0.676, "zz": 2.79, "mean": -32.6}}, "LAK": {"equal_mean_free_paths": {"xx": -196.0, "xz": 208.0, "yy": 111.0, "zx": 2.9, "zz": -27.4, "mean": -37.7}, "equal_relaxation_times": {"xx": -61.1, "xz": 93.7, "yy": -35.2, "zx": 0.98, "zz": -1.3, "mean": -32.5}}, "HSE06": {"equal_mean_free_paths": {"xx": -135.0, "xz": 26.2, "yy": -98.2, "zx": -1.45, "zz": -22.6, "mean": -85.2}, "equal_relaxation_times": {"xx": -48.5, "xz": 54.3, "yy": -52.5, "zx": 0.209, "zz": 4.5, "mean": -32.2}}, "r²SCAN with spin–orbit coupling": {"equal_mean_free_paths": {"xx": -18.2, "xz": -3.55, "yy": -140.0, "zx": -0.26, "zz": -15.5, "mean": -57.9}, "equal_relaxation_times": {"xx": 11.1, "xz": 4.61, "yy": -75.3, "zx": 0.324, "zz": 6.69, "mean": -19.2}}}, "largest_change_of_a_component_with_finer_meshes_and_sheets_in_r²SCAN": {"equal_mean_free_paths": {"1e-10_m3_C": 0.89, "percent_of_the_largest_component": 0.6}, "equal_relaxation_times": {"1e-10_m3_C": 0.25, "percent_of_the_largest_component": 0.4}}}, "copper_calculated_likewise": {"Hall_coefficient_at_295_K_1e-10_m3_C": {"with_the_phonons'_scattering": {"r²SCAN": -0.399, "PBEsol": -0.389, "RPBE": -0.477}, "equal_mean_free_paths": {"r²SCAN": -0.357, "PBEsol": -0.358, "LAK": -0.35, "HSE06": -0.375}, "equal_relaxation_times": {"r²SCAN": -0.452, "PBEsol": -0.453, "LAK": -0.444, "HSE06": -0.472}}, "transverse_magnetoresistance_at_100_T_nm_percent": {"r²SCAN": 0.027, "PBEsol": 0.027, "LAK": 0.027, "HSE06": 0.028}}, "structure_in_r²SCAN": {"conventional_cell": {"lengths_A": [13.1661, 4.2113, 14.9994], "angles_deg": [90.0, 98.73, 90.0]}, "primitive_vectors_A": [[6.5831, -2.1056, 0.0], [6.5831, 2.1056, 0.0], [-2.2777, 0.0, 14.8254]], "fractional_sites": [["Ag", 0.0, 0.0, 0.0], ["Bi", 0.0636, 0.0636, 0.3111], ["Bi", 0.9364, 0.9364, 0.6889], ["Bi", 0.2463, 0.2463, 0.8827], ["Bi", 0.7537, 0.7537, 0.1173], ["Bi", 0.3544, 0.3544, 0.4347], ["Bi", 0.6456, 0.6456, 0.5653], ["S", 0.0, 0.0, 0.5], ["S", 0.1185, 0.1185, 0.1488], ["S", 0.8815, 0.8815, 0.8512], ["S", 0.2823, 0.2823, 0.6169], ["S", 0.7177, 0.7177, 0.3831], ["S", 0.3593, 0.3593, 0.0395], ["S", 0.6407, 0.6407, 0.9605], ["S", 0.4284, 0.4284, 0.2744], ["S", 0.5716, 0.5716, 0.7256]]}, "notes_on_the_results": {"doubts": ["For a field along at least one axis, the Hall coefficient's sign depends on the scattering.", "In r²SCAN its ρλ differs 97-fold between directions, so a polycrystal's Hall coefficient can lie far from this mean.", "In r²SCAN, PBEsol, LAK, HSE06 and r²SCAN with spin–orbit coupling it conducts so poorly in some direction that the Hall components with the current or the Hall voltage along it, and so their mean, may be numerically unsure.", "In r²SCAN the Hall tensor's terms change sharply with energy, which our row of energies may not resolve, so at 295 K it may be 10% off or more."]}, "run_times": ["r²SCAN relaxation of the crystal, with a search for lower electronic states, in our DFT code (16 atoms): 1,038 s on 32 vCPUs (Intel Xeon).", "r²SCAN Fermi sheets at 295 K, with their orbits in a magnetic field, in our DFT code (16 atoms): 393 s on 16 vCPUs (Intel Xeon).", "r²SCAN Fermi sheets at 0 K, with their orbits in a magnetic field, in our DFT code, 2 runs (16 atoms): 103 to 256 s each on 16 vCPUs (Intel Xeon).", "PBEsol Fermi sheets at 295 K, with their orbits in a magnetic field, in our DFT code (16 atoms): 474 s on 16 vCPUs (Intel Xeon).", "PBEsol Fermi sheets at 0 K, with their orbits in a magnetic field, in our DFT code (16 atoms): 76 s on 16 vCPUs (Intel Xeon).", "LAK Fermi sheets at 295 K, with their orbits in a magnetic field, in our DFT code (16 atoms): 144 s on 16 vCPUs (AMD EPYC).", "LAK Fermi sheets at 0 K, with their orbits in a magnetic field, in our DFT code (16 atoms): 225 s on 16 vCPUs (Intel Xeon).", "HSE06 Fermi sheets at 295 K, with their orbits in a magnetic field, in our DFT code (16 atoms): 1,172 s on 16 vCPUs (Intel Xeon).", "HSE06 Fermi sheets at 0 K, with their orbits in a magnetic field, in our DFT code (16 atoms): 268 s on 16 vCPUs (Intel Xeon).", "r²SCAN with spin–orbit coupling Fermi sheets at 295 K, with their orbits in a magnetic field, in our DFT code (16 atoms): 393 s on 16 vCPUs (Intel Xeon).", "r²SCAN with spin–orbit coupling Fermi sheets at 0 K, with their orbits in a magnetic field, in our DFT code (16 atoms): 542 s on 16 vCPUs (Intel Xeon).", "r²SCAN Fermi sheets at 295 K, for the sum over their triangles, in our DFT code (16 atoms): 187 s on 16 vCPUs (AMD EPYC).", "PBEsol Fermi sheets at 295 K, for the sum over their triangles, in our DFT code (16 atoms): 360 s on 16 vCPUs (Intel Xeon).", "LAK Fermi sheets at 295 K, for the sum over their triangles, in our DFT code (16 atoms): 328 s on 16 vCPUs (AMD EPYC).", "HSE06 Fermi sheets at 295 K, for the sum over their triangles, in our DFT code (16 atoms): 650 s on 16 vCPUs (AMD EPYC).", "r²SCAN with spin–orbit coupling Fermi sheets at 295 K, for the sum over their triangles, in our DFT code, in which at least one calculation stopped for want of memory (16 atoms): 542 s on 16 vCPUs (AMD EPYC).", "r²SCAN with spin–orbit coupling Fermi sheets at 295 K, for the sum over their triangles, in our DFT code (16 atoms): 561 s on 32 vCPUs (AMD EPYC).", "r²SCAN Fermi sheets at 0 K, for the sum over their triangles, in our DFT code (16 atoms): 175 s on 16 vCPUs (AMD EPYC)."]}